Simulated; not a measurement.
{"formula": "La(SH)2Br", "space_group": "P2_1/m", "property": "effective masses", "method": {"name": "r²SCAN without spin–orbit coupling or phonons, as the bare bands' conductivity masses, averaged over each edge's carriers at 300 K", "program": "The DFT code and BoltzTraP2 26.3.1", "known_error": "In our tests against HSE06 with spin–orbit coupling, r²SCAN's mean masses were 8% off for the electrons of 12 semiconductors and 13% off for the holes of nine, which were mostly too light."}, "notes": ["A carrier's mass is the harmonic mean over directions.", "The distance to the next band is the least at one k-point, among the states within 0.1 eV of the edge.", "The remaining notes are on the crystal's structure and ground state.", "The gap in r²SCAN is typically 20 to 30% too narrow, by our tests."], "structure": {"cell": {"a": 7.821, "b": 4.517, "c": 7.996, "beta": 118.52}, "sites": [["La", "2e", 0.1668, 0.25, 0.3322], ["H", "2e", 0.2611, 0.25, 0.8428], ["H", "2e", 0.6192, 0.25, 0.259], ["S", "2e", 0.0959, 0.25, 0.6761], ["S", "2e", 0.5934, 0.25, 0.4131], ["Br", "2e", 0.7873, 0.25, 0.9225]], "relaxed_in": "r²SCAN", "starting_structure": "a calculated one, made by putting other elements into a structure from the Materials Project or the Crystallography Open Database and relaxing it with the learned potential PET-OMat"}, "values": {"electron_mass_mₑ": 1.6, "electron_masses_by_direction_mₑ": {"at 5° from [101]": 1.2, "at 4° from [10−1]": 1.7, "along b": 2.3}, "electron_density_of_states_mass_mₑ": 1.6, "effective_density_of_conduction_states_at_300_K_per_cm3": 5e+19, "conduction_bottom_at": "Γ", "distance_to_the_next_conduction_band_eV": 0.13, "hole_mass_mₑ": 0.95, "hole_masses_by_direction_mₑ": {"along b": 0.6, "at 3° from [10−1]": 1.2, "at 4° from [101]": 1.6}, "hole_density_of_states_mass_mₑ": 0.95, "effective_density_of_valence_states_at_300_K_per_cm3": 2.3e+19, "valence_top_at": "Γ", "distance_to_the_next_valence_band_eV": 0.26}, "ground_state": {"method": "r²SCAN", "program": "dft", "energy_above_hull_meV_per_atom": 0, "magnetic_order": "none"}, "run_times": {"this_property": ["r²SCAN single point with band energies, 5 runs (12 atoms, 45 k-points): from 6 s (bands at 64 k-points) to 11 s (bands at 320 k-points) on 16 vCPUs (AMD EPYC), summing to 42 s.", "r²SCAN single point with band energies (12 atoms, 45 k-points, bands at 40 k-points): 17 s on 4 vCPUs (AMD EPYC).", "BoltzTraP2, band interpolation and Boltzmann transport (12 atoms, 14 bands, 617 irreducible k-points): 34 s on 4 vCPUs (Intel Xeon).", "Together these used 15 vCPU-minutes."]}}